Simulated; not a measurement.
{"formula": "La3Al4", "space_group": "Immm", "property": "optical response and colour of a metal", "method": {"name": "r²SCAN", "program": "dft", "known_error": "In our tests on 21 metals, its reflectance near 633 nm missed the measured one by 4 percentage points in the median, but by 19 to 28 in copper, TiN and AuAl₂, and in an earlier test by 38 in VN."}, "notes": ["The spectrum is that of independent particles, without local fields or spin–orbit coupling. The free electrons' damping isn't calculated, but taken as 0.1 eV. The transitions between bands are smeared by 0.1 eV, and their lifetimes, which would smooth peaks and dips, are left out.", "A reflectance is a flat surface's at normal incidence, and the colour is that of its mirror reflection in daylight. They and ε are means over polarisations. The film is free-standing and has that mean ε, and the sunlight is AM1.5G. The sphere is far smaller than the wavelength, and a value for a range is a mean over photon energy.", "r²SCAN misplaces the f levels of La, so the transitions from or to them are unreliable.", "The lowest plasmon is taken as the first energy at which ε₁ rises through zero with an ε₂ under 2, or under 5 if that zero is sharp. The strongest peak of energy loss can lie far higher. Over 8 eV ε₁ often grazes zero, so the plasmon can be many eV wide, and another zero could have counted. Its energy hasn't been tested against measurement."], "values": {"unscreened_plasma_energy_of_free_electrons_eV": 2.08, "least_unscreened_plasma_energy_over_polarisations_eV": 1.51, "polarisation_of_plasmon_and_onset": "along a", "lowest_plasmon_eV": 12.0, "interband_onset_eV": null, "reflectance_percent": {"450 nm": 53, "550 nm": 53, "633 nm": 53, "650 nm": 52}, "permittivity_at_633_nm": {"ε1": 1.9, "ε2": 21}, "interband_ε2": {"0.5 eV": 53, "0.75 eV": 39, "1 eV": 31, "1.25 eV": 20, "1.5 eV": 21, "2 eV": 20, "3 eV": 8.8, "5 eV": 9.1}, "colour_CIELAB": {"L*": 78, "a*": -1, "b*": 1, "C*": 1}, "sunlight_absorbed_by_an_opaque_piece_percent": 46, "daylight_through_a_10_nm_film_percent": 25, "width_of_hyperbolic_range_eV": 0.0, "absorption_of_a_small_sphere_in_water_um2_per_um3": {"400 to 700 nm": 19, "700 to 1350 nm": 5.9}, "mean_interband_ε2_from_800_to_2500_nm": 31}, "structure": {"cell": {"a": 4.392, "b": 4.573, "c": 19.651}, "sites": [["La", "2a", 0, 0, 0], ["La", "4j", 0.5, 0, 0.1847], ["Al", "4i", 0, 0, 0.4346], ["Al", "4j", 0.5, 0, 0.3625]], "relaxed_in": "r²SCAN", "starting_structure": "a calculated one from the Alexandria database"}, "ground_state": {"method": "r²SCAN", "program": "dft", "energy_above_hull_meV_per_atom": 49, "magnetic_order": "none"}, "notes_on_the_results": {"notes": ["The free electrons' plasma energy is 2.08 eV (2.8 along a, 1.7 along b and 1.5 along c). The plasmon is given for light polarised along a, where the crystal conducts best. That polarisation's ε₁ first rises through zero at 0.54 eV, but with an ε₂ of 53 that is too damped to count as a plasmon. The lowest zero that is sharp, or has little loss, is the plasmon at 12.00 eV.", "Up to 8 eV, the mean ε₂ of the transitions between bands has a local peak of 9.3 at 4.9 eV. For light polarised along a, the ε₂ of the transitions between bands is already over 1 at 0.3 eV, the lowest energy that is looked at, so no onset is given. A clear window, in which it stays under 1 just above the plasmon, is looked for only where the plasmon lies under 5 eV.", "At 633 nm, depending on the polarisation, it reflects 55% along a, 52% along b and 51% along c, a contrast of 4 points.", "Between 0.5 and 5 eV, a small sphere of it in water absorbs with its most prominent peak at 3.69 eV, where its cross-section for each volume is 47 μm² per μm³ and ε is −1.1 + 5.5i for the polarisation that absorbs most. The sphere's plasmon needs ε₁ near −3.5 and a small ε₂.", "From 0.3 eV, the lowest energy that is looked at, to 1.31 eV, ε₁ is negative for one polarisation and positive for another, and that is the widest of several such stretches. But to count as hyperbolic it has to be larger in size than ε₂ in both, and no such range is 0.05 eV wide. Within that stretch it comes nearest at 1.16 eV, where ε is −6.8 + 24i along a, 3.9 + 14i along b and 2.9 + 29i along c."]}, "run_times": {"this_property": ["r²SCAN single point with independent-particle optics (7 atoms, 320 k-points, 160-point k-mesh for the optics, 115 bands, k·p interpolation between the k-points): 88 s on 4 vCPUs (AMD EPYC)."]}}